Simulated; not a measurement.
{"what": "The least recoil energy that knocks TiH off a surface, as in sputtering and in the ion step of plasma atomic layer etching", "surface": "bare TiN(100), then modified (added H: 4 in the cell, or 5.6 per nm²)", "kick": "It's given to the group TiH, led by its Ti, with ligands that it shared with its neighbours, along the outward normal.", "series": "Other records change the material, its ending, the modifier, its coverage, the kicked atoms or the angle.", "method": "Born–Oppenheimer molecular dynamics in plane-wave PAW DFT, with r²SCAN in VASP, a cutoff of 400 eV and no dipole correction. It has a shifted 2×2 mesh, Gaussian smearing of 0.2 eV, whose free energy it follows, and the PAW files H, N and Ti_pv.", "search": "The kicked atoms are given one common velocity, and the rest start still, at 0 K. Velocity Verlet moves them on VASP's forces, with no thermostat and a time step that keeps each move under about 0.1 Å. As bonds stretch, the electrons are solved again from spin-polarised starts, and a lower state is taken. A trial near the threshold then goes back to about where that state became the lower. The energy that it still gains is added to the outward motion of the kicked atoms and their ligands. A trial ends once the leading atom has turned back, or has come clear, with whatever it carries, by 2.5 Å more than the covalent radii's sum and at least 4 Å, or by 0.8 Å less once it's over the whole slab and pulled by under 0.2 eV/Å. One that does neither in 1.6 ps or 700 steps, or that nears the slab's next image, counts as not leaving. One that is clear counts as leaving if it has energy to spare. That is its kinetic energy along the normal, less the binding that remains and the numerical drift of the total energy, of which a hot molecule, or one with atoms that weren't kicked, is charged only its rise's share. The binding comes from the slab and the fragment calculated apart, each neutral and as it stands. Kicks are tried until one that takes it off and one that doesn't lie within 6%. That assumes that a stronger kick never does less, which can fail where the atom runs into others or can take them with it. Where that seemed likely, a weaker kick was tried too.", "limits": "This is one site and one direction, and counts only the first flight. What leaves is taken to be neutral, and the electrons stay in their lowest state that was found. Their total spin is free to change, which a real flight may be too quick for, and would then cost more. There are no vibrations, which would spread the threshold, and no spin–orbit coupling, which would lower it for a heavy open-shell atom. It isn't the ion energy at which sputtering begins, since an ion passes on only part of its energy, and that has to be turned outwards.", "check_against_measurements": "Three thresholds in r²SCAN were checked against electron-beam damage. A threshold's largest part is the energy to free an atom, which was checked by 24 elements' cohesive energies, without zero-point or spin–orbit terms. In r²SCAN those are a mean of 0.36 eV (6%) off, and the differences between elements 0.51 eV (25%), of which 94% have the right sign. The three thresholds meet the marks that were set beforehand, and those differences miss theirs, of 20%. Neither check has a surface of this sort, so it's unchecked.", "slab": "Ti₃₂H₄N₃₂, over 71 Å². The slab was cut from the bulk crystal, with 4 atomic layers. The lowest 2 are held at the bulk's places. The modified layer is the lowest, in r²SCAN+rVV10 in our DFT code, of those that learned potentials proposed after 6,855 trial structures. A plasma leaves a layer that is less ordered, and often thicker. Its lattice is r²SCAN+rVV10's, from our DFT code. Its free atoms were relaxed in r²SCAN in VASP, to a largest force of 0.04 eV/Å.", "threshold_in_r²SCAN": {"eV": 8.66, "between_eV": [8.573, 9.044], "found": "where the spare energy vanishes, by interpolation", "the_Ti_leaves_just_above_it_as": "TiH"}, "the_kicked_atoms": {"about": "In r²SCAN, before the kick. Bonds are judged by distance, up to 1.25 times the covalent radii's sum, but none is counted between a compound's cations, and only one for an H on a non-metal. Bader's charges scatter by about 0.1 e between like atoms.", "kicked_mass_Da": 48.9, "depth_of_the_Ti_under_the_highest_atom_Å": 2.37, "bonds_to_the_rest_Å": {"Ti–N": [2.02, 2.03, 2.1, 2.1], "H–Ti": [1.92, 2.1, 2.37]}, "bonds_within_the_group_Å": {"Ti–H": [2.04]}, "in_the_way": "Going straight, a kicked H would pass 0.57 Å from H 65. They're 2.33 Å apart at rest, and their covalent radii sum to 0.62.", "Bader_charges_e": {"the_kicked_Ti": 1.68, "the_whole_group": 1.0, "mean_of_the_atoms_that_hold_it": {"N": -1.73, "Ti": 1.73}}}, "frozen_removal_energy": {"about": "The energy to take the kicked atoms far away with every atom frozen, theirs and the slab's, as single points on the r²SCAN structure. The slab and the free atoms are each neutral, and each the lowest that a few starting spins led to. The other methods start from r²SCAN's electronic states, and only rVV10 has long-range dispersion. Nothing relaxes, so it's more than a desorption energy.", "eV": {"r²SCAN": 8.78, "r²SCAN+rVV10": 9.13, "PBEsol": 10.25, "RPBE": 8.05}, "the_methods": "agree that it costs energy", "spread_eV": 2.21, "spread_%_of_r²SCAN's": 25.2, "moments_in_r²SCAN_μB": {"free TiH": 3, "the slab that is left": 0.1}}, "trials_in_r²SCAN": [{"kick_eV": 8.573, "outcome": "TiH comes clear, but would fall back", "kicked_atoms_that_the_Ti_left_behind": ["H"], "after_fs": 241, "steps_calculated": 168, "highest_rise_of_the_group's_centre_Å": 4.54, "kinetic_energy_along_the_normal_eV": 0.07, "binding_that_remains_eV": 0.15, "spare_eV": -0.07, "gained_by_changes_of_spin_state_eV": 0.07, "drift_of_the_total_energy_%_of_the_kick": -0.6}, {"kick_eV": 9.044, "outcome": "TiH leaves", "kicked_atoms_that_the_Ti_left_behind": ["H"], "after_fs": 192, "steps_calculated": 136, "highest_rise_of_the_group's_centre_Å": 4.93, "kinetic_energy_along_the_normal_eV": 0.46, "binding_that_remains_eV": 0.12, "spare_eV": 0.32, "gained_by_changes_of_spin_state_eV": 0.01, "drift_of_the_total_energy_%_of_the_kick": 0.5}, {"kick_eV": 12.59, "outcome": "TiH leaves", "kicked_atoms_that_the_Ti_left_behind": ["H"], "after_fs": 144, "steps_calculated": 110, "highest_rise_of_the_group's_centre_Å": 6.58, "kinetic_energy_along_the_normal_eV": 3.69, "binding_that_remains_eV": 0.04, "spare_eV": 3.74, "gained_by_changes_of_spin_state_eV": 0.01, "drift_of_the_total_energy_%_of_the_kick": -1.1}], "the_slowest_flight_that_left": {"about": "In r²SCAN, after the kick of 9.044 eV. The rise, the kinetic energy and the pull are along the normal, for the centre of mass of the kicked atoms with any ligands that hung on them, less any that have broken away. Their moment is that within the PAW spheres, which hold only part of it.", "columns": ["fs", "rise_Å", "kinetic_energy_eV", "the_cell's_potential_energy_eV", "pull_back_eV_per_Å", "moment_μB"], "rows": [[8.8, 0.51, 7.6, 1.2, 2.84, 0.72], [19.3, 1.06, 6.23, 2.35, 2.02, 1.25], [29.8, 1.55, 4.92, 3.7, 4.13, 1.63], [41.78, 2.02, 2.99, 5.27, 2.48, 1.8], [57.89, 2.53, 2.07, 6.29, 2.72, 2.13], [77.25, 3.09, 1.38, 7.01, 1.14, 2.28], [97.67, 3.52, 0.9, 7.5, 1.09, 2.27], [127.53, 4.02, 0.59, 7.57, 0.54, 2.14], [161.4, 4.52, 0.48, 7.64, 0.6, 2.07]], "hardest_pull_eV_per_Å": 4.66, "at_a_rise_of_Å": 1.74, "as_TiH_comes_clear": {"angle_from_the_normal_deg": 31, "kinetic_energy_of_its_sideways_motion_eV": 0.17, "kinetic_energy_of_its_rotation_and_vibration_eV": 0.06, "kinetic_energy_of_the_slab_eV": 0.82, "largest_move_of_an_atom_of_the_slab_Å": 0.49}}, "tests_of_the_method": {"The frozen removal energy in r²SCAN on a shifted 4×4 mesh": {"eV": 8.88, "difference_eV": 0.1, "difference_%": 1.2}}, "structure": {"about": "In Å, with atoms counted from 0.", "cell": [[8.449, 0.0, 0.0], [0.0, 8.449, 0.0], [0.0, 0.0, 22.6]], "symbols": ["Ti", "Ti", "Ti", "Ti", "Ti", "Ti", "Ti", "Ti", "N", "N", "N", "N", "N", "N", "N", "N", "Ti", "Ti", "Ti", "Ti", "Ti", "Ti", "Ti", "Ti", "N", "N", "N", "N", "N", "N", "N", "N", "Ti", "Ti", "Ti", "Ti", "Ti", "Ti", "Ti", "Ti", "N", "N", "N", "N", "N", "N", "N", "N", "Ti", "Ti", "Ti", "Ti", "Ti", "Ti", "Ti", "Ti", "N", "N", "N", "N", "N", "N", "N", "N", "H", "H", "H", "H"], "positions": [[2.112, 4.224, 2.0], [4.224, 6.336, 2.0], [2.112, 0.0, 2.0], [4.224, 2.112, 2.0], [6.336, 4.224, 2.0], [0.0, 6.336, 2.0], [6.336, 0.0, 2.0], [0.0, 2.112, 2.0], [4.224, 4.224, 2.0], [6.336, 6.336, 2.0], [4.224, 0.0, 2.0], [6.336, 2.112, 2.0], [0.0, 4.224, 2.0], [2.112, 6.336, 2.0], [0.0, 0.0, 2.0], [2.112, 2.112, 2.0], [4.224, 4.224, 4.112], [6.336, 6.336, 4.112], [4.224, 0.0, 4.112], [6.336, 2.112, 4.112], [0.0, 4.224, 4.112], [2.112, 6.336, 4.112], [0.0, 0.0, 4.112], [2.112, 2.112, 4.112], [6.336, 4.224, 4.112], [0.0, 6.336, 4.112], [6.336, 0.0, 4.112], [0.0, 2.112, 4.112], [2.112, 4.224, 4.112], [4.224, 6.336, 4.112], [2.112, 0.0, 4.112], [4.224, 2.112, 4.112], [6.32, 4.172, 6.289], [0.005, 6.337, 6.252], [6.308, 0.033, 6.268], [-0.006, 2.104, 6.277], [2.117, 4.181, 6.266], [4.227, 6.345, 6.281], [2.158, 0.05, 6.279], [4.222, 2.107, 6.234], [-0.006, 4.227, 6.255], [2.109, 6.343, 6.254], [0.004, -0.01, 6.247], [2.109, 2.115, 6.267], [4.219, 4.229, 6.244], [6.346, 6.335, 6.246], [4.232, -0.001, 6.284], [6.339, 2.104, 6.281], [-0.018, 4.239, 8.287], [2.103, 6.35, 8.27], [0.026, -0.037, 8.262], [1.972, 2.136, 8.445], [4.21, 4.363, 8.266], [6.368, 6.299, 8.258], [4.272, -0.079, 8.399], [6.381, 2.075, 8.401], [2.113, 4.246, 8.392], [4.231, 6.373, 8.451], [2.14, 0.025, 8.43], [5.034, 1.288, 9.925], [6.29, 4.184, 8.464], [0.012, 6.322, 8.417], [6.417, -0.084, 8.32], [-0.038, 2.106, 8.44], [4.037, 2.333, 8.129], [4.299, 1.83, 10.386], [2.443, 2.246, 10.16], [5.558, 0.778, 10.639]], "held_atoms": [0, 1, 2, 3, 4, 5, 6, 7, 8, 9, 10, 11, 12, 13, 14, 15, 16, 17, 18, 19, 20, 21, 22, 23, 24, 25, 26, 27, 28, 29, 30, 31], "kicked_atoms": [52, 64], "direction_of_the_kick": [0, 0, 1], "moves_of_over_0.2_Å_by_the_end_of_the_trial_at_9.044_eV": {"Ti 51": [0.01, -0.03, -0.32], "Ti 52": [-1.0, -0.13, 4.93], "N 57": [0.06, 0.19, -0.03], "N 59": [-0.04, 0.3, 0.0], "H 64": [0.1, -0.31, -0.13], "H 65": [0.12, 0.48, -0.03], "H 66": [0.0, 0.79, 4.34], "H 67": [-0.03, 0.33, 0.01]}}, "run_times": ["r²SCAN relaxation in VASP (68 atoms): 1,403 s on 32 vCPUs (AMD EPYC).", "single point in VASP (r²SCAN), 7 runs (66 to 68 atoms): 222 to 1,534 s each on 32 vCPUs (AMD EPYC, Intel Xeon).", "single points of a free atom or molecule in VASP, in several spin states (r²SCAN), 4 runs (2 atoms): 154 to 419 s each on 16 vCPUs (AMD EPYC, Intel Xeon).", "a leg of a r²SCAN trajectory in VASP, 13 runs (68 atoms): 3,037 to 9,060 s each on 32 vCPUs (AMD EPYC, Intel Xeon).", "single points in VASP (r²SCAN, r²SCAN+rVV10, PBEsol, RPBE), 2 runs (66 to 68 atoms): 354 to 407 s each on 32 vCPUs (AMD EPYC).", "single points of a free atom or molecule in VASP, in several spin states (r²SCAN, r²SCAN+rVV10, PBEsol, RPBE) (2 atoms): 310 s on 16 vCPUs (AMD EPYC).", "r²SCAN single point in VASP, with Bader's charges by critic2 (68 atoms): 225 s on 32 vCPUs (Intel Xeon)."]}